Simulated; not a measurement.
{"step": "Ru(CH2CHCHCH2)(CO)2* → Ru(CH2CHCHCH2)(CO)* + CO*", "face": "Ru(0001)", "about": "Part of a network of reactions for the thermal atomic layer deposition of Ru on itself. The slab was cut from the crystal at rev-vdW-DF2's lattice (a = 2.711, c = 4.276 Å), and is 6.4 Å thick, with its lowest 50% of atoms held. In rev-vdW-DF2's tests of this slab with Cl, CO and an adatom, a finer k-mesh than the energies' moved an energy of adsorption by up to 0.01 eV (0.5%), a wider cell (where the site was the same) by 0.01 eV (0.6%), and more held layers by 0.07 eV (3.3%), where the percentages are of those energies' mean size.", "method": "Plane-wave PAW DFT in our DFT code. rev-vdW-DF2 made the structures and vibrations, from starts that learned potentials proposed, and r²SCAN+rVV10, optB88-vdW and RPBE are single points on those structures. optB88-vdW is close kin to rev-vdW-DF2, so their agreement shows little, and RPBE has no dispersion, so it binds large fragments too weakly. A star marks what is adsorbed. Each fragment is alone in its cell on a clean face, where a film that grows is crowded and rough. Energies are electronic, with no zero-point energy unless they say so. The slab is Ru64, with its lowest 32 atoms held, in a cell of 1.02 nm² by 25 Å, with a dipole correction. Its k-mesh is 2×2 shifted for structures and 3×3 shifted for energies, which are extrapolated from a Gaussian smearing of 0.2 eV. Each energy had a search for lower electronic states. rev-vdW-DF2's also tested for a magnet, and the other methods have spin only where it found one. Wavenumbers are with the slab held still, so by the reduced mass the stretch of a bond to one of its atoms is too low, by up to about half where that atom is much the lighter. Reactants and products are each at their lowest found, and apart, from runs that aren't among those timed here. Atoms count as bonded within 1.22 times the sum of their covalent radii plus 0.1 Å, and hollows of different stacking aren't told apart.", "search": "The learned potential PET-MAD began 18 scans and 40 guesses with the bonds half made, and refined the lowest, which it also tried at 24 other places. Another learned potential climbed from 32 copies of the lowest tops. DFT tried 4 of the lowest paths, and a lower one may exist. Moves between sites and conformers are taken to be faster than the step. One calculator jumped between all these structures, which is the likely cause of any warning on its trajectory's energy.", "known_errors": ["Against 15 barriers of small molecules on Ru, Rh, Ir and NiAl, derived from measurements (three are those of functionals that match molecular beams, one of them RPBE), the mean absolute error was 0.41 eV (46% of the mean size) in rev-vdW-DF2, 0.50 (55%) in r²SCAN+rVV10, 0.35 (39%) in optB88-vdW and 0.16 (18%) in RPBE. On average rev-vdW-DF2 put the 7 from the gas 0.56 eV (77%) too low, the 5 splittings on the surface 0.29 eV (31%) too low and the 3 recombinations 0.28 eV (22%) too high. In rev-vdW-DF2, 29 differences between them of over 0.2 eV (0.87 on average) were 58% off, and 86% had the right sign. So rev-vdW-DF2 missed our pass mark (0.2 eV and 25%, with differences under 50% off and 85% right in sign). RPBE met it. Trends between faces are barely tested. No measured case had a halogen, a precursor or a large ligand, or was on Mo or a silicide.", "In all 26 whole reactions that were checked against tabulated enthalpies (of metal halides, carbonyls and RuO₄), all four methods put the way from the gaseous precursor to the film too far uphill, by a mean 1.6 to 1.9 eV a molecule (47% to 57% of the mean size). Their spread doesn't show this error, and how it's shared among the steps is unknown.", "A random 162 steps were searched again on PET-MAD alone, about three times as hard and from another seed. In rev-vdW-DF2 its top was over 0.1 eV lower (about 14% of a typical barrier) in 24, and that much higher in 11. Only 10 of the lower ones were converged saddles that lead to the products, and those were at most 0.5 eV lower.", "As a test of the program alone, VASP made r²SCAN+rVV10 single points on the same structures for 1099 steps of smaller fragments without spin. Its barriers differed from our DFT code's by a mean 0.004 eV (0.6% of their mean size), and by at most 0.03."], "outcome": "The top is a saddle that was converged on DFT's forces, with a negative curvature along its mode. DFT relaxations from its two sides gave the structures before and after it. Those could stop at 0.05 eV/Å, so either may be a shelf and no true minimum.", "top_above_the_reactants_eV": {"rev-vdW-DF2": 0.34, "r²SCAN+rVV10": 0.38, "optB88-vdW": 0.29, "RPBE": 0.17, "range": "0.21 eV, 71% of their mean size (0.09 eV without RPBE)"}, "reaction_energy_eV": {"rev-vdW-DF2": -0.35, "r²SCAN+rVV10": -0.39, "optB88-vdW": -0.34, "RPBE": -0.29, "range": "0.10 eV, 29% of their mean size (0.05 eV without RPBE)", "signs": "agree"}, "rates": {"about": "By transition-state theory, at kT/h over the highest in free energy of the top and the two sides, with no tunnelling, diffusion or count of equivalent paths. Where two fragments meet, a constant is per site, and is to be multiplied by both coverages. The adsorbate's atoms vibrate harmonically on a rigid slab, with imaginary modes and those under 50 cm⁻¹ raised to that, which understates the entropy of what is loosely bound.", "°C": [200, 300, 400], "forward": {"rev-vdW-DF2_zero_point_change_to_the_top_eV": 0.06, "rev-vdW-DF2_prefactor_over_the_top_at_300_°C_per_s": "7.5e+12", "log10_rate_constant_per_s": {"rev-vdW-DF2": [8.6, 9.4, 9.9], "r²SCAN+rVV10": [8.2, 9.0, 9.6], "optB88-vdW": [9.1, 9.8, 10.3], "RPBE": [10.4, 10.9, 11.2], "range": [2.2, 1.9, 1.6], "range_without_RPBE": [0.9, 0.8, 0.7]}}, "backward": {"rev-vdW-DF2_zero_point_change_to_the_top_eV": 0.09, "rev-vdW-DF2_prefactor_over_the_top_at_300_°C_per_s": "1.6e+12", "log10_rate_constant_per_s": {"rev-vdW-DF2": [3.9, 5.3, 6.4], "r²SCAN+rVV10": [3.1, 4.7, 5.8], "optB88-vdW": [4.5, 5.9, 6.8], "RPBE": [6.4, 7.4, 8.1], "range": [3.3, 2.7, 2.3], "range_without_RPBE": [1.4, 1.2, 1.0]}}}, "in_rev-vdW-DF2": {"apart": {"Ru(CH2CHCHCH2)(CO)2*": "Ru to 3 Ru; C to 2 Ru; H to 1 Ru; C to 1 Ru (×2)", "Ru(CH2CHCHCH2)(CO)*": "Ru to 3 Ru; C to 1 Ru (×3); C to 2 Ru; H to 1 Ru", "CO*": "C to 1 Ru"}, "along_the_path": {"before": {"eV_against_the_top_on_the_structures_mesh": -0.07, "parting_Ru1–C14_Å": 2.05, "bonded": "Ru to 3 Ru; C to 1 Ru (×2)"}, "top": {"eV_against_the_top_on_the_structures_mesh": 0.0, "parting_Ru1–C14_Å": 2.41, "bonded": "Ru to 3 Ru; C to 2 Ru; O to 1 Ru; C to 1 Ru"}, "after": {"eV_against_the_top_on_the_structures_mesh": -0.11, "parting_Ru1–C14_Å": 3.13, "bonded": "Ru to 4 Ru; C to 3 Ru; O to 1 Ru; C to 1 Ru"}}, "at_the_top": {"bonds_to_the_slab_Å": {"Ru1–Ru(s)": [2.57, 2.6, 2.9], "C12–Ru(s)": [2.04, 2.51], "O13–Ru(s)": [2.27], "C14–Ru(s)": [1.93]}, "own_bonds_Å": {"Ru1–C2": 2.24, "Ru1–C5": 2.18, "C2–C5": 1.42, "Ru1–C7": 2.2, "C5–C7": 1.43, "Ru1–C9": 2.28, "C7–C9": 1.41, "Ru1–C12": 1.97, "C12–O13": 1.23, "Ru1–C14": 2.41, "C14–O15": 1.18}, "bader_charge_e": -0.55, "bader_charges_e": {"Ru1": 0.5, "C2": -0.11, "C5": -0.07, "C7": -0.07, "C9": -0.14, "C12": 0.49, "O13": -1.1, "C14": 0.76, "O15": -1.12}, "work_function_eV": {"clean": 5.3, "with_it": 4.86}, "d_band_centre_of_the_bonded_atoms_when_clean_eV": -1.46, "largest_move_of_a_slab_atom_Å": 0.2, "wavenumbers_cm-1": "106i 44 55 67 89 93 118 153 155 254 277 300 320 339 351 409 414 429 442 464 527 628 736 754 873 892 907 926 959 1039 1047 1174 1211 1366 1424 1471 1475 1491 1824 3031 3046 3074 3087 3114 3133", "structure_Å": "Ru1 0.00 0.00 2.14; C2 -0.14 -0.75 4.25; H3 -0.74 -1.65 4.39; H4 0.88 -0.81 4.62; C5 -0.81 0.49 4.11; H6 -1.90 0.57 4.21; C7 -0.07 1.62 3.64; H8 -0.59 2.54 3.38; C9 1.30 1.44 3.34; H10 1.93 0.78 3.95; H11 1.83 2.24 2.83; C12 -1.80 -0.69 1.76; O13 -2.92 -0.97 2.20; C14 2.01 -1.34 2.10; O15 2.52 -1.71 3.10; Ru(s) -0.87 -1.18 0.00; Ru(s) 1.85 -1.11 0.20; Ru(s) 0.53 1.33 0.01; Ru(s) -3.58 -1.12 0.04"}}, "run_times": ["a search for a fragment's poses with the learned potential PET-MAD (79 atoms): 711 s on 16 vCPUs (AMD EPYC).", "a search for a step's saddles with the learned potential PET-MAD (79 atoms): 1,320 s on 16 vCPUs (AMD EPYC).", "rev-vdW-DF2 search for a saddle and its ends in our DFT code, with the learned potential PET-MAD choosing the steps, 2 runs (79 atoms): 602 to 1,987 s each on 16 vCPUs (AMD EPYC).", "rev-vdW-DF2 relaxation of a slab in our DFT code (64 atoms): 29 s on 16 vCPUs (AMD EPYC).", "rev-vdW-DF2 single point on a slab in our DFT code, with a search for lower electronic states, 3 runs (64 to 79 atoms): 18 to 413 s each on 16 vCPUs (AMD EPYC).", "r²SCAN+rVV10 single point on a slab in our DFT code, with a search for lower electronic states, 2 runs (64 to 79 atoms): 115 to 244 s each on 16 vCPUs (AMD EPYC).", "optB88-vdW single point on a slab in our DFT code, with a search for lower electronic states, 2 runs (64 to 79 atoms): 35 to 85 s each on 16 vCPUs (AMD EPYC).", "RPBE single point on a slab in our DFT code, with a search for lower electronic states, 2 runs (64 to 79 atoms): 31 to 72 s each on 16 vCPUs (AMD EPYC).", "searches for saddles and their ends with a learned potential, and not DFT (79 atoms): 16 s on one shared H100.", "rev-vdW-DF2 force constants of an adsorbate by finite differences in our DFT code, 3 runs (79 atoms): 597 to 722 s each on 16 vCPUs (AMD EPYC)."]}